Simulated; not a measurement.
{"formula": "Zr10Bi3Sb3", "space_group": "P-62m", "property": "plasma frequency and Fermi velocity", "method": {"name": "r²SCAN", "program": "The DFT code and BoltzTraP2 26.3.1", "known_error": "In our tests on 28 metals, its plasma frequencies missed the measured ones by 13% in the median and were mostly too high, most of all in the magnets Fe and FeSn, at 1.7 and 2.6 times the measured."}, "notes": ["BoltzTraP2 interpolated the bands from 70 irreducible k-points. The sums over the Fermi surface are at 300 K, without spin–orbit coupling. The plasma frequency is Drude's, unscreened. All electrons are taken to have one mean free path λ, which isn't calculated. Correlations that make electrons heavier are left out."], "values": {"plasma_frequency_eV": 2.18, "rms_fermi_velocity_1e5_m_per_s": 2.32, "resistivity_times_mean_free_path_1e-16_ohm_m2": 27.6, "lowest_plasma_frequency_eV": 1.13, "highest_plasma_frequency_eV": 3.42, "resistivity_times_mean_free_path_along_best_axis_1e-16_ohm_m2": 12.5, "resistivity_times_mean_free_path_along_worst_axis_1e-16_ohm_m2": 70.0}, "structure": {"cell": {"a": 8.601, "c": 5.803}, "sites": [["Zr", "3f", 0.2182, 0, 0], ["Zr", "3g", 0.7303, 0, 0.5], ["Zr", "4h", "1/3", "2/3", 0.2565], ["Bi", "3f", 0.5995, 0, 0], ["Sb", "3g", 0.3749, 0, 0.5]], "relaxed_in": "r²SCAN", "starting_structure": "a calculated one from the Alexandria database"}, "ground_state": {"method": "r²SCAN", "program": "dft", "energy_above_hull_meV_per_atom": 43, "magnetic_order": "none"}, "notes_on_the_results": {"notes": ["The plasma frequency is 1.13 eV in the ab plane and 3.42 along c, with a root mean square of 2.18. On their own k-mesh, these sums have 0.78 states per eV and atom at the Fermi level.", "The resistivity times λ is 70.0 × 10⁻¹⁶ Ω m² in the ab plane and 12.5 along c, with a harmonic mean of 27.6."]}, "run_times": {"this_property": ["r²SCAN single point with band energies, 3 runs (16 atoms, 175 k-points): from 15 s (bands at 35 k-points) to 2.8 min (bands at 320 k-points) on 16 vCPUs, summing to 3.4 min.", "BoltzTraP2, band interpolation and Boltzmann transport, 2 runs (16 atoms, 10 bands): 4 s (35 irreducible k-points) and 4 s (70 irreducible k-points) on 4 vCPUs (AMD EPYC).", "Together these used 54 vCPU-minutes."]}}